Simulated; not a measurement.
{"formula": "K(NH3)2NH2", "space_group": "C222_1", "property": "Raman spectrum", "method": {"name": "harmonic modes at Γ, from force constants by displacements in r²SCAN+rVV10, and Born charges and Raman tensors by perturbation theory in r²SCAN, with Placzek's formula for a powder's areas at 532 nm and 300 K, off resonance", "program": "The DFT code, with our own scripts for the modes, their symmetries and their areas", "known_error": "In our tests on 40 insulators, half of 110 measured Raman lines were met within 1.4%, and nine in ten within 7%; the line of largest area was the one that is measured strongest in 8 of 10 crystals (whose spectra we took from memory), and no efficiency was set against a measured one."}, "notes": ["Strongest means of largest area. Widths aren't calculated, and a narrow line may stand taller.", "Only a few kinds of bond are examined in naming a mode's motion, so it may also stretch others.", "Polar modes are given at their transverse frequencies, with only the Raman area that is scattered within about 15 cm⁻¹ of those. Their longitudinal and oblique waves scatter at other frequencies, and are left out of the lines, the total and the shares.", "Stability away from Γ wasn't calculated.", "The remaining notes are on the crystal's structure and ground state.", "The gap in r²SCAN+rVV10 is typically 20 to 30% too narrow, by our tests."], "caution": "Some of these results are doubtful; see the notes after them.", "values": {"lines_allowed_by_symmetry": 69, "strongest_line_cm-1": 3204, "strongest_line_percent_of_area": 16, "strongest_line_efficiency_1e-9_per_cm_per_sr": 230, "total_efficiency_1e-9_per_cm_per_sr": 1400, "lines": [{"frequency_cm-1": 75, "symmetry": "A", "area_percent_of_strongest": 2, "kinetic_energy_and_motion": "N 48%, K 41%; shifts NH₃ groups"}, {"frequency_cm-1": 91, "symmetry": "B2", "area_percent_of_strongest": "<1", "kinetic_energy_and_motion": "N 55%, K 31%"}, {"frequency_cm-1": 99, "symmetry": "B1", "area_percent_of_strongest": 10, "kinetic_energy_and_motion": "N 48%, K 35%, H 17%"}, {"frequency_cm-1": 105, "symmetry": "B1", "area_percent_of_strongest": 6, "kinetic_energy_and_motion": "N 54%, K 37%"}, {"frequency_cm-1": 109, "symmetry": "A", "area_percent_of_strongest": 2, "kinetic_energy_and_motion": "K 46%, N 45%"}, {"frequency_cm-1": 118, "symmetry": "B1", "area_percent_of_strongest": 13, "kinetic_energy_and_motion": "N 51%, K 40%; shifts NH₃ groups"}, {"frequency_cm-1": 121, "symmetry": "B3", "area_percent_of_strongest": 40, "kinetic_energy_and_motion": "N 40%, K 34%, H 26%"}, {"frequency_cm-1": 140, "symmetry": "A", "area_percent_of_strongest": 5, "kinetic_energy_and_motion": "N 77%, H 16%; shifts NH₃ groups"}, {"frequency_cm-1": 143, "symmetry": "B2", "area_percent_of_strongest": 4, "kinetic_energy_and_motion": "N 76%, H 17%"}, {"frequency_cm-1": 155, "symmetry": "B3", "area_percent_of_strongest": 8, "kinetic_energy_and_motion": "K 66%, N 25%"}, {"frequency_cm-1": 157, "symmetry": "B1", "area_percent_of_strongest": 2, "kinetic_energy_and_motion": "N 76%"}, {"frequency_cm-1": 161, "symmetry": "B3", "area_percent_of_strongest": 37, "kinetic_energy_and_motion": "N 67%, H 32%; shifts NH₃ groups"}, {"frequency_cm-1": 181, "symmetry": "B3", "area_percent_of_strongest": 89, "kinetic_energy_and_motion": "H 58%, N 33%"}, {"frequency_cm-1": 182, "symmetry": "B2", "area_percent_of_strongest": 15, "kinetic_energy_and_motion": "N 83%, H 16%; shifts NH₃ groups"}, {"frequency_cm-1": 190, "symmetry": "A", "area_percent_of_strongest": 1, "kinetic_energy_and_motion": "N 81%, H 16%; shifts NH₃ groups"}, {"frequency_cm-1": 201, "symmetry": "B1", "area_percent_of_strongest": 17, "kinetic_energy_and_motion": "N 70%, H 19%"}, {"frequency_cm-1": 206, "symmetry": "B2", "area_percent_of_strongest": 2, "kinetic_energy_and_motion": "N 64%, H 21%, K 15%; shifts NH₃ groups"}, {"frequency_cm-1": 207, "symmetry": "B1", "area_percent_of_strongest": 5, "kinetic_energy_and_motion": "N 73%, K 16%"}, {"frequency_cm-1": 217, "symmetry": "B2", "area_percent_of_strongest": 2, "kinetic_energy_and_motion": "N 67%, H 32%; shifts NH₂ groups"}, {"frequency_cm-1": 218, "symmetry": "B3", "area_percent_of_strongest": 4, "kinetic_energy_and_motion": "N 65%, K 19%, H 16%; shifts NH₃ groups"}, {"frequency_cm-1": 219, "symmetry": "A", "area_percent_of_strongest": 1, "kinetic_energy_and_motion": "N 77%, H 20%; shifts NH₂ groups"}, {"frequency_cm-1": 238, "symmetry": "B1", "area_percent_of_strongest": 42, "kinetic_energy_and_motion": "H 83%, N 15%"}, {"frequency_cm-1": 246, "symmetry": "B3", "area_percent_of_strongest": 3, "kinetic_energy_and_motion": "N 64%, K 26%; shifts NH₂ groups"}, {"frequency_cm-1": 251, "symmetry": "B2", "area_percent_of_strongest": 6, "kinetic_energy_and_motion": "H 66%, N 34%"}, {"frequency_cm-1": 350, "symmetry": "A", "area_percent_of_strongest": 1, "kinetic_energy_and_motion": "H 90%; turns NH₃ groups"}, {"frequency_cm-1": 352, "symmetry": "B1", "area_percent_of_strongest": 1, "kinetic_energy_and_motion": "H 92%; turns NH₂ groups"}, {"frequency_cm-1": 367, "symmetry": "B2", "area_percent_of_strongest": "<1", "kinetic_energy_and_motion": "H 94%; turns NH₃ groups"}, {"frequency_cm-1": 403, "symmetry": "B2", "area_percent_of_strongest": 1, "kinetic_energy_and_motion": "H 90%; turns NH₃ groups"}, {"frequency_cm-1": 411, "symmetry": "B1", "area_percent_of_strongest": 7, "kinetic_energy_and_motion": "H 93%; turns NH₃ groups"}, {"frequency_cm-1": 425, "symmetry": "B3", "area_percent_of_strongest": 4, "kinetic_energy_and_motion": "H 96%; turns NH₃ groups"}, {"frequency_cm-1": 481, "symmetry": "A", "area_percent_of_strongest": 3, "kinetic_energy_and_motion": "H 99%; turns NH₂ groups"}, {"frequency_cm-1": 496, "symmetry": "B1", "area_percent_of_strongest": 7, "kinetic_energy_and_motion": "H 99%"}, {"frequency_cm-1": 499, "symmetry": "B3", "area_percent_of_strongest": 6, "kinetic_energy_and_motion": "H 99%; turns NH₃ groups"}, {"frequency_cm-1": 524, "symmetry": "A", "area_percent_of_strongest": "<1", "kinetic_energy_and_motion": "H 95%; turns NH₃ groups"}, {"frequency_cm-1": 557, "symmetry": "B2", "area_percent_of_strongest": "<1", "kinetic_energy_and_motion": "H 94%; turns NH₂ groups"}, {"frequency_cm-1": 634, "symmetry": "B2", "area_percent_of_strongest": 1, "kinetic_energy_and_motion": "H 95%; turns NH₃ groups"}, {"frequency_cm-1": 657, "symmetry": "B3", "area_percent_of_strongest": "<1", "kinetic_energy_and_motion": "H 97%; turns NH₃ groups"}, {"frequency_cm-1": 674, "symmetry": "B1", "area_percent_of_strongest": "<1", "kinetic_energy_and_motion": "H 97%; turns NH₃ groups"}, {"frequency_cm-1": 706, "symmetry": "A", "area_percent_of_strongest": 12, "kinetic_energy_and_motion": "H 96%; turns NH₃ groups"}, {"frequency_cm-1": 1171, "symmetry": "B1", "area_percent_of_strongest": 3, "kinetic_energy_and_motion": "H 88%; bends NH₃ groups"}, {"frequency_cm-1": 1176, "symmetry": "A", "area_percent_of_strongest": 1, "kinetic_energy_and_motion": "H 88%; bends NH₃ groups"}, {"frequency_cm-1": 1183, "symmetry": "B3", "area_percent_of_strongest": "<1", "kinetic_energy_and_motion": "H 89%; bends NH₃ groups"}, {"frequency_cm-1": 1223, "symmetry": "B2", "area_percent_of_strongest": "<1", "kinetic_energy_and_motion": "H 89%; bends NH₃ groups"}, {"frequency_cm-1": 1522, "symmetry": "A", "area_percent_of_strongest": 1, "kinetic_energy_and_motion": "H 93%; bends NH₂ groups"}, {"frequency_cm-1": 1552, "symmetry": "B3", "area_percent_of_strongest": "<1", "kinetic_energy_and_motion": "H 93%; bends NH₂ groups"}, {"frequency_cm-1": 1651, "symmetry": "B3", "area_percent_of_strongest": "<1", "kinetic_energy_and_motion": "H 94%; bends NH₃ groups"}, {"frequency_cm-1": 1653, "symmetry": "B1", "area_percent_of_strongest": "<1", "kinetic_energy_and_motion": "H 95%; bends NH₃ groups"}, {"frequency_cm-1": 1656, "symmetry": "B2", "area_percent_of_strongest": "<1", "kinetic_energy_and_motion": "H 95%; bends NH₃ groups"}, {"frequency_cm-1": 1666, "symmetry": "A", "area_percent_of_strongest": "<1", "kinetic_energy_and_motion": "H 95%; bends NH₃ groups"}, {"frequency_cm-1": 1680, "symmetry": "B3", "area_percent_of_strongest": "<1", "kinetic_energy_and_motion": "H 95%; bends NH₃ groups"}, {"frequency_cm-1": 1684, "symmetry": "B2", "area_percent_of_strongest": "<1", "kinetic_energy_and_motion": "H 95%; bends NH₃ groups"}, {"frequency_cm-1": 1685, "symmetry": "B1", "area_percent_of_strongest": "<1", "kinetic_energy_and_motion": "H 95%; bends NH₃ groups"}, {"frequency_cm-1": 1691, "symmetry": "A", "area_percent_of_strongest": "<1", "kinetic_energy_and_motion": "H 95%; bends NH₃ groups"}, {"frequency_cm-1": 3172, "symmetry": "B2", "area_percent_of_strongest": 2, "kinetic_energy_and_motion": "H 95%; stretches N–H"}, {"frequency_cm-1": 3176, "symmetry": "B1", "area_percent_of_strongest": 9, "kinetic_energy_and_motion": "H 95%; stretches N–H"}, {"frequency_cm-1": 3194, "symmetry": "B3", "area_percent_of_strongest": 10, "kinetic_energy_and_motion": "H 95%; stretches N–H"}, {"frequency_cm-1": 3204, "symmetry": "A", "area_percent_of_strongest": 100, "kinetic_energy_and_motion": "H 95%; stretches N–H"}, {"frequency_cm-1": 3377, "symmetry": "B3", "area_percent_of_strongest": "<1", "kinetic_energy_and_motion": "H 96%; stretches N–H symmetrically"}, {"frequency_cm-1": 3378, "symmetry": "A", "area_percent_of_strongest": 31, "kinetic_energy_and_motion": "H 96%; stretches N–H symmetrically"}, {"frequency_cm-1": 3403, "symmetry": "B1", "area_percent_of_strongest": 3, "kinetic_energy_and_motion": "H 94%; stretches N–H"}, {"frequency_cm-1": 3404, "symmetry": "A", "area_percent_of_strongest": 39, "kinetic_energy_and_motion": "H 94%; stretches N–H"}, {"frequency_cm-1": 3409, "symmetry": "B2", "area_percent_of_strongest": "<1", "kinetic_energy_and_motion": "H 94%; stretches N–H"}, {"frequency_cm-1": 3412, "symmetry": "B3", "area_percent_of_strongest": "<1", "kinetic_energy_and_motion": "H 94%; stretches N–H"}, {"frequency_cm-1": 3455, "symmetry": "B1", "area_percent_of_strongest": "<1", "kinetic_energy_and_motion": "H 92%; stretches N–H antisymmetrically"}, {"frequency_cm-1": 3462, "symmetry": "B2", "area_percent_of_strongest": 11, "kinetic_energy_and_motion": "H 92%; stretches N–H antisymmetrically"}, {"frequency_cm-1": 3465, "symmetry": "A", "area_percent_of_strongest": 17, "kinetic_energy_and_motion": "H 92%; stretches N–H antisymmetrically"}, {"frequency_cm-1": 3465, "symmetry": "B2", "area_percent_of_strongest": 6, "kinetic_energy_and_motion": "H 92%; stretches N–H antisymmetrically"}, {"frequency_cm-1": 3466, "symmetry": "B1", "area_percent_of_strongest": 4, "kinetic_energy_and_motion": "H 92%; stretches N–H antisymmetrically"}, {"frequency_cm-1": 3474, "symmetry": "B3", "area_percent_of_strongest": 4, "kinetic_energy_and_motion": "H 92%; stretches N–H antisymmetrically"}], "optical_modes_by_where_symmetry_allows_them": {"Raman": "17A", "Raman and infrared": "18B1 + 17B2 + 17B3"}, "mean_electronic_permittivity": 2.49}, "structure": {"cell": {"a": 6.699, "b": 9.759, "c": 6.514}, "sites": [["K", "4b", 0, 0.0619, 0.25], ["N", "4a", 0.6783, 0, 0], ["N", "8c", 0.2307, 0.1799, 0.912], ["H", "8c", 0.0818, 0.4968, 0.8783], ["H", "8c", 0.1314, 0.3426, 0.4695], ["H", "8c", 0.2072, 0.2829, 0.9378], ["H", "8c", 0.2438, 0.1649, 0.7574]], "relaxed_in": "r²SCAN+rVV10", "starting_structure": "a calculated one from the Materials Project"}, "ground_state": {"method": "r²SCAN+rVV10", "program": "dft", "energy_above_hull_meV_per_atom": 0, "magnetic_order": "none"}, "notes_on_the_results": {"notes": ["The line at 181 cm⁻¹ is 89% as strong as the strongest, so a small error could make them change places.", "In the vibration at 3204 cm⁻¹, with the largest move of an atom taken as 0.1 Å, the first-order changes of length include 0.00 to +0.11 Å for N–H (1.02 to 1.03 Å long).", "For the three strongest lines, the sites with at least 15% of the kinetic energy are: H3 (91%) in the A line at 3204 cm⁻¹; H1 (28%) and N2 (28%) in the B3 line at 181 cm⁻¹; H1 (27%), H2 (24%) and H4 (21%) in the B1 line at 238 cm⁻¹. An element's sites are numbered in the structure's order."]}, "run_times": {"this_property": ["r²SCAN+rVV10 finite-difference Γ-point phonons with their ground state (24 atoms, 48 k-points): 95 s on 16 vCPUs (AMD EPYC).", "r²SCAN DFPT permittivity and Born charges with their ground state (24 atoms, 48 k-points, further k-points of its own for the field's response): 12 s on 16 vCPUs (AMD EPYC).", "r²SCAN DFPT Raman tensors and χ⁽²⁾ with their ground state (24 atoms, 3×3×3 k-mesh, 4×4×4 k-mesh for the density and further k-points of its own for the field's response): 29 s on 16 vCPUs (AMD EPYC).", "Together these used 36 vCPU-minutes."]}}